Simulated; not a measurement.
{"formula": "La6AsTe3S2", "space_group": "C2/m", "property": "relaxed structure and formation energy", "method": {"name": "r²SCAN+rVV10", "program": "dft"}, "notes": ["A learned potential took the relaxation's first steps, and DFT finished it. No distortion of lower symmetry was looked for, except any that an order of spins or orbitals brings, so the crystal may be unstable against one.", "The values with spin–orbit coupling rest on a further run, with no atom moved. All the others leave it out.", "The hull is built from a list of measured and predicted phases of these elements, in the same method. Most of those were relaxed by a learned potential and then loosely by DFT, which in a few left the potential's cell as it was.", "The states at the Fermi level are averaged over about 0.1 eV.", "A label such as La1 counts that element's sites, in the structure's order.", "The formation energy is relative to double hcp La, grey As, trigonal Te and orthorhombic S₈.", "Our list of phases has no other structure of this formula, so none was compared."], "structure": {"cell": {"a": 7.523, "b": 13.029, "c": 7.777, "beta": 108.81}, "sites": [["La", "4i", 0.266, 0, 0.7861], ["La", "8j", 0.2405, 0.1683, 0.2155], ["As", "2a", 0, 0, 0], ["Te", "2d", 0, 0.5, 0.5], ["Te", "4h", 0, 0.1651, 0.5], ["S", "4g", 0, 0.3329, 0]], "relaxed_in": "r²SCAN+rVV10", "before_relaxation": {"source": "a calculated one from the Alexandria database", "space_group": "C2/m", "cell": {"a": 7.544, "b": 13.061, "c": 7.802, "beta": 108.82}, "sites": [["La", "4i", 0.2662, 0, 0.7859], ["La", "8j", 0.2407, 0.1687, 0.2156], ["As", "2a", 0, 0, 0], ["Te", "2d", 0, 0.5, 0.5], ["Te", "4h", 0, 0.1648, 0.5], ["S", "4g", 0, 0.333, 0]]}}, "values": {"formation_energy_eV_per_atom": -2.067, "energy_above_hull_meV_per_atom": 6, "cohesive_energy_eV_per_atom": 5.58, "band_gap_eV": 0.0, "states_at_fermi_level_per_eV_per_atom": 0.4, "unenhanced_sommerfeld_coefficient_mJ_per_K2_per_mol_of_atoms": 0.94, "density_g_per_cm3": 6.24, "volume_Å3_per_atom": 30.06, "magnetic_order": "none", "formation_energy_with_spin_orbit_eV_per_atom": -2.065, "band_gap_with_spin_orbit_eV": 0.0, "states_at_fermi_level_with_spin_orbit_per_eV_per_atom": 0.4, "dimensions_of_bonding": 3, "is_polar": false, "nearest_neighbours_Å": {"La–S": 2.95, "La–As": 2.99, "La–Te": 3.25}, "neighbours": {"La1": "2 S at 2.95 Å, 1 As at 2.99 Å, 3 Te (1 at 3.25 and 2 at 3.27 Å) and 3 La (1 at 3.99 and 2 at 4.05 Å) [LaS₂AsTe₃ octahedron, angles 82 to 95°]", "La2": "2 S at 2.95 Å, 1 As at 2.99 Å, 3 Te (1 at 3.26 and 2 at 3.28 Å) and 3 La (1 at 4.01, 1 at 4.05 and 1 at 4.06 Å) [LaS₂AsTe₃ octahedron, angles 83 to 94°]", "As": "6 La at 2.99 Å", "Te1": "6 La (2 at 3.25 and 4 at 3.28 Å)", "Te2": "6 La (2 at 3.26, 2 at 3.27 and 2 at 3.28 Å)", "S": "6 La at 2.95 Å"}, "lowest_mixture_of_other_formulas": [{"formula": "LaS", "space_group": "Fm-3m", "share_of_atoms": 0.333, "formation_energy_eV_per_atom": -2.466, "structure_is_from": "the Materials Project"}, {"formula": "La3AsTe2", "space_group": "C2/m", "share_of_atoms": 0.333, "formation_energy_eV_per_atom": -1.887, "structure_is_from": "Alexandria"}, {"formula": "La6AsTe5", "space_group": "C2/m", "share_of_atoms": 0.333, "formation_energy_eV_per_atom": -1.866, "structure_is_from": "Alexandria"}], "energy_above_that_mixture_meV_per_atom": 6}, "notes_on_the_results": {"notes": ["Through its 1 As, 3 Te and 2 S, each La shares edges with 12 La, and corners with 6 La (La–S/As/Te–La 179 to 180°).", "No lower state came from starting with parallel spins."], "on_the_method": {"known_error": "On compounds with a large volume per atom in our tests, it missed measured formation enthalpies by 0.06 eV per atom and volumes by 1.7% on average. Its competing phases and elements may have used any of our builds. Put on one zero, their energies agreed within 0.13 meV per atom in nine of ten, but about one magnetic run in fifty ended in another state."}}, "run_times": {"relaxation_and_ground_state": ["The learned potential PET-MAD, first guess at the structure, which DFT may not use (12 atoms): 13 s on 4 vCPUs (Intel Xeon).", "r²SCAN+rVV10 single point (12 atoms, 3×3×3 k-mesh, spin-polarised): 22 s on 4 vCPUs (AMD EPYC).", "r²SCAN+rVV10 single point, 4 runs (12 atoms): from 9 s (100 k-points, light settings) to 17 s (100 k-points, spin-polarised, light settings) on 16 vCPUs (AMD EPYC), summing to 52 s.", "r²SCAN+rVV10 relaxation (12 atoms, 5×5×5 k-mesh, 4 steps): 19 s on 16 vCPUs (AMD EPYC).", "r²SCAN+rVV10 single point with band energies (12 atoms, 135 k-points, bands at 189 k-points): 28 s on 16 vCPUs (AMD EPYC).", "r²SCAN+rVV10 single point with density of states (12 atoms, 63 k-points, 504-point k-mesh for the density of states): 19 s on 16 vCPUs (AMD EPYC).", "r²SCAN+rVV10+SOC single point with density of states (12 atoms, 63 k-points, 504-point k-mesh for the density of states): 94 s on 16 vCPUs (AMD EPYC).", "Together these used 59 vCPU-minutes."]}}